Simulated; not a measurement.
{"series": "Competing phases: rutile TiO₂ with 2 Mg for Ti and 4 M for Ti in 12 formula units, in the lowest arrangement found, stress-free", "what_changes": "M", "about": "These values are gathered from the members' own records, and the series may have further members that aren't given here. A pair of members is compared in the methods that have both. The methods disagree on it if two put it in opposite orders, each by more than any stated margin, and it's otherwise too close to tell if one is within that margin. Signs are counted likewise. A percentage is null where the mean size is within the margin. Agreement between methods doesn't show that they're right.", "quantities": [{"quantity": "the anatase phase's energy over the rutile one's, in meV per formula unit", "methods_and_checks": ["DFT in VASP at 0 K, in small ordered cells, from structures that the learned potential PET-MAD proposed. Each functional has its own relaxations, but for HSE06, which is on the r²SCAN+rVV10 structures. Of the checks against measurements that bear on such cells, r²SCAN+rVV10 passed none and missed 1, as the members' records say. A doped cell is one arrangement in one shape of cell, either of which can decide the sign of a change. Every method here puts undoped anatase, brookite and α-PbO₂-type TiO₂ below rutile, though all three are measured to lie above it."], "members": [{"member": "Sb", "note": "As the cell repeats, its added Sb and Mg atoms form endless sheets of sites under 4.7 Å apart.", "r²SCAN+rVV10": 128.6, "PBEsol": 65.6, "LDA": 100.7, "HSE06": 44.9}, {"member": "Ta", "note": "As the cell repeats, its added Mg and Ta atoms form an endless network of sites under 4.7 Å apart.", "r²SCAN+rVV10": 19.4, "PBEsol": -38.6, "LDA": -8.7, "HSE06": -69.6}], "agreement": {"margin": 1.5, "all methods": {"on_each_member's_sign": {"agree": 1, "disagree": 1}, "on_each_pair's_order": {"agree": 1, "disagree": 0}}, "PBEsol against r²SCAN+rVV10": {"on_each_member's_sign": {"agree": 1, "disagree": 1}, "on_each_pair's_order": {"agree": 1, "disagree": 0}, "mean_difference": -60.5, "mean_absolute_difference_as_percent_of_the_mean_size": 81.8, "mean_absolute_difference_in_changes_between_members_as_percent_of_their_mean_size": 4.6}, "LDA against r²SCAN+rVV10": {"on_each_member's_sign": {"agree": 1, "disagree": 1}, "on_each_pair's_order": {"agree": 1, "disagree": 0}, "mean_difference": -28.0, "mean_absolute_difference_as_percent_of_the_mean_size": 37.8, "mean_absolute_difference_in_changes_between_members_as_percent_of_their_mean_size": 0.2}, "HSE06 against r²SCAN+rVV10": {"on_each_member's_sign": {"agree": 1, "disagree": 1}, "on_each_pair's_order": {"agree": 1, "disagree": 0}, "mean_difference": -86.3, "mean_absolute_difference_as_percent_of_the_mean_size": 116.7, "mean_absolute_difference_in_changes_between_members_as_percent_of_their_mean_size": 4.9}}}, {"quantity": "the α-PbO₂-type phase's energy over the rutile one's, in meV per formula unit", "methods_and_checks": ["DFT in VASP at 0 K, in small ordered cells, from structures that the learned potential PET-MAD proposed. Each functional has its own relaxations, but for HSE06, which is on the r²SCAN+rVV10 structures. Of the checks against measurements that bear on such cells, r²SCAN+rVV10 passed none and missed 1, as the members' records say. A doped cell is one arrangement in one shape of cell, either of which can decide the sign of a change. Every method here puts undoped anatase, brookite and α-PbO₂-type TiO₂ below rutile, though all three are measured to lie above it."], "members": [{"member": "Sb", "note": "As the cell repeats, its added Sb and Mg atoms form endless sheets of sites under 4.7 Å apart.", "r²SCAN+rVV10": 8.3, "PBEsol": 11.4, "LDA": 2.3, "HSE06": 30.4}, {"member": "Ta", "note": "As the cell repeats, its added Mg and Ta atoms form an endless network of sites under 4.7 Å apart.", "r²SCAN+rVV10": -19.2, "PBEsol": -15.9, "LDA": -22.4, "HSE06": -3.1}], "agreement": {"margin": 1.5, "all methods": {"on_each_member's_sign": {"agree": 2, "disagree": 0}, "on_each_pair's_order": {"agree": 1, "disagree": 0}}, "PBEsol against r²SCAN+rVV10": {"on_each_member's_sign": {"agree": 2, "disagree": 0}, "on_each_pair's_order": {"agree": 1, "disagree": 0}, "mean_difference": 3.2, "mean_absolute_difference_as_percent_of_the_mean_size": 23.3, "mean_absolute_difference_in_changes_between_members_as_percent_of_their_mean_size": 0.7}, "LDA against r²SCAN+rVV10": {"on_each_member's_sign": {"agree": 2, "disagree": 0}, "on_each_pair's_order": {"agree": 1, "disagree": 0}, "mean_difference": -4.6, "mean_absolute_difference_as_percent_of_the_mean_size": 33.5, "mean_absolute_difference_in_changes_between_members_as_percent_of_their_mean_size": 10.2}, "HSE06 against r²SCAN+rVV10": {"on_each_member's_sign": {"agree": 2, "disagree": 0}, "on_each_pair's_order": {"agree": 1, "disagree": 0}, "mean_difference": 19.1, "mean_absolute_difference_as_percent_of_the_mean_size": 138.9, "mean_absolute_difference_in_changes_between_members_as_percent_of_their_mean_size": 21.8}}}]}